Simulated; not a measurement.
{"formula": "CsFe(SeO4)2", "space_group": "P-3m1", "property": "altermagnetism and spin splitting", "method": {"name": "r²SCAN+U (U = 2.5 eV on Fe)", "program": "dft", "known_error": "Its classing of a given order agreed with a second analysis for all 137 antiferromagnets in our tests, so it is as sure as the calculated order and structure."}, "notes": ["These values belong to the calculated collinear order, which may well not be the real one, and another order would have others.", "The remaining notes are on the crystal's structure and ground state.", "In our tests on oxides, the gap in r²SCAN with a U missed measured ones by 0.5 eV on average, and was about as often too wide as too narrow.", "r²SCAN+U can choose the wrong magnetic order, or give one to a crystal that really has none."], "caution": "The crystal's structure or ground state is in some doubt; see the notes after the results.", "values": {"is_altermagnet": false, "largest_spin_moment_within_a_sphere_μB": 4.05}, "structure": {"cell": {"a": 5.412, "c": 8.556}, "sites": [["Cs", "1a", 0, 0, 0], ["Fe", "1b", 0, 0, 0.5], ["Se", "2d", "1/3", "2/3", 0.295], ["O", "2d", "1/3", "2/3", 0.1063], ["O", "6i", 0.1672, 0.8328, 0.3569]], "relaxed_in": "r²SCAN+U (U = 2.5 eV on Fe)", "starting_structure": "a calculated one from the Materials Cloud three-dimensional crystals database, as copied in the data set Massive Atomic Diversity"}, "ground_state": {"method": "r²SCAN+U", "program": "dft", "energy_above_hull_meV_per_atom": 46, "magnetic_order": "antiferromagnetic"}, "notes_on_the_results": {"notes": ["In the calculated order, spins are opposed in 2/3 of the Fe–Fe pairs at 5.41 Å. The real crystal's pattern can be another.", "It isn't an altermagnet, since a translation takes one spin's atoms to the other's, which makes the two spins' bands the same at every k-point. None of the orders that were searched is one.", "The remaining notes are on the crystal's structure and ground state.", "The crystal lies 46 meV per atom above another structure of this formula, one from Alexandria in space group R-3.", "A non-collinear magnetic order, of which none was calculated, is likely to be lower."]}}